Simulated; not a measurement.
{"fragment": "Ta(CH3)Cl", "formula": "TaCH3Cl", "face": "ε-TaN(10-11)", "about": "Part of a network of reactions for the thermal atomic layer deposition of TaN on itself. The slab was cut from the crystal at rev-vdW-DF2's lattice (a = 5.210, c = 2.913 Å), and is 9.2 Å thick, with its lowest 58% of atoms held and N outermost. In rev-vdW-DF2 it had the lowest surface energy of 12 endings with the film's own formula, of 4 low-index faces that aren't polar, each in its smallest cell. In rev-vdW-DF2's tests of this slab with Cl, CO and an adatom, a finer k-mesh than the energies' moved an energy of adsorption by up to 0.02 eV (0.7%), a wider cell (where the site was the same) by 0.006 eV (0.3%), and more held layers by 0.03 eV (1.1%), where the percentages are of those energies' mean size. Vibrations are taken on a rigid slab, so by the reduced mass the stretch of a bond to one of its N, other than H's, can be a quarter or more too low. The film is taken to be this form of the crystal, though it may grow in another, or be amorphous.", "method": "Plane-wave PAW DFT. rev-vdW-DF2 made the structures and vibrations, from starts that learned potentials proposed, and r²SCAN+rVV10, optB88-vdW and RPBE are single points on those structures. optB88-vdW is close kin to rev-vdW-DF2, so their agreement shows little, and RPBE has no dispersion, so it binds large fragments too weakly. A star marks what is adsorbed. Each fragment is alone in its cell on a clean face, where a film that grows is crowded and rough. Energies are electronic, with no zero-point energy unless they say so. The slab is Ta48N48, with its lowest 56 atoms held, in a cell of 1.12 nm² by 25 Å, with a dipole correction. Its k-mesh is 2×2 shifted for structures and 3×3 shifted for energies, which are extrapolated from a Gaussian smearing of 0.2 eV. Each energy had a search for lower electronic states. rev-vdW-DF2's also tested for a magnet, and the other methods have spin only where it found one. Free molecules and solids were relaxed in rev-vdW-DF2 too, in cells and meshes of their own, and each method has one cutoff for them and the slab. Atoms count as bonded within 1.22 times the sum of their covalent radii plus 0.1 Å, and hollows of different stacking aren't told apart. Wavenumbers are with the slab held still, so by the reduced mass the stretch of a bond to one of its atoms is too low, by up to about half where that atom is much the lighter.", "search": "The learned potential PET-MAD relaxed 112 starts, which were made by docking it at random sites. It then tried 64 changes to the lowest. Another learned potential relaxed 144 more starts. DFT relaxed 5 of the proposed structures.", "known_errors": ["Against 9 binding energies of H, O and small molecules on Ru, Rh and Ir, derived from measurements, the mean absolute error was 0.33 eV (29% of the mean size) in rev-vdW-DF2, 0.49 (43%) in r²SCAN+rVV10, 0.33 (29%) in optB88-vdW and 0.29 (25%) in RPBE. In rev-vdW-DF2, all of them were too strong. RPBE's error is mostly that of NH₃ and two alkanes, which it binds too weakly or not at all. In rev-vdW-DF2, 7 differences between them of over 0.2 eV (0.61 on average) were 25% off, and 100% had the right sign. So rev-vdW-DF2 missed our pass mark (0.2 eV and 25%, with differences under 50% off and 85% right in sign). Trends between faces are barely tested. No measured case had a halogen, a precursor or a large ligand, or was on Mo or a compound.", "In all 26 whole reactions that were checked against tabulated enthalpies (of metal halides, carbonyls and RuO₄), all four methods put the way from the gaseous precursor to the film too far uphill, by a mean 1.6 to 1.9 eV a molecule (47% to 57% of the mean size). Their spread doesn't show this error, and how it's shared among the steps is unknown.", "A random 75 early fragments were searched again, about three times as hard and from another seed. In rev-vdW-DF2 that found a state over 0.1 eV lower (3% of a mean formation energy) in 6 of them, by at most 0.8 eV. The larger ones among them had had about 50 to 65 starts on PET-MAD, where later ones have 112."], "first_starts_that_became_something_else_on_PET-MAD": {"TaCl* + CH3*": 4, "Ta(CH3)* + Cl*": 1}, "formation_energy_eV": {"reaction": "Ta(solid) + CH4(g) + HCl(g) → Ta(CH3)Cl* + H2(g)", "rev-vdW-DF2": -1.77, "r²SCAN+rVV10": -1.91, "optB88-vdW": -1.88, "RPBE": -1.02, "range": "0.89 eV, 54% of their mean size (0.14 eV without RPBE)", "signs": "agree"}, "in_rev-vdW-DF2": {"bonded": "Ta to 2 N and 4 Ta; C to 1 Ta; H to 1 Ta", "bonds_to_the_slab_Å": {"Ta1–N(s)": [1.99, 2.08], "Ta1–Ta(s)": [2.8, 2.98, 3.15, 3.35], "C2–Ta(s)": [2.35], "H3–Ta(s)": [2.17]}, "own_bonds_Å": {"Ta1–C2": 2.3, "C2–H3": 1.13, "C2–H4": 1.1, "C2–H5": 1.11, "Ta1–Cl6": 2.34}, "bader_charge_e": 0.52, "bader_charges_e": {"Ta1": 1.65, "C2": -0.58, "H3": -0.01, "H4": 0.04, "H5": 0.03, "Cl6": -0.62}, "work_function_eV": {"clean": 4.28, "with_it": 4.53}, "d_band_centre_of_the_bonded_atoms_when_clean_eV": 0.95, "largest_move_of_a_slab_atom_Å": 0.19, "wavenumbers_cm-1": "42 61 104 127 152 169 259 346 415 424 584 685 1244 1311 1387 2677 2897 2976", "poses_and_their_eV_above_it_on_the_structures_mesh": [["Ta to 2 N and 4 Ta; C to 1 Ta; H to 1 Ta", 0.0], ["Ta to 1 N and 4 Ta; C to 1 Ta; H to 1 Ta; Cl to 1 Ta", 0.3], ["Ta to 2 N and 4 Ta; Cl to 1 Ta", 0.31]], "structure_Å": "Ta1 0.00 0.00 1.03; C2 2.14 -0.08 1.85; H3 3.10 -0.60 1.54; H4 2.44 0.81 2.43; H5 1.74 -0.83 2.56; Cl6 -0.88 0.44 3.15; Ta(s) -1.55 0.15 -1.30; Ta(s) 0.43 -2.49 -0.86; Ta(s) 0.39 2.73 -0.86; N(s) 0.51 0.68 -0.87; Ta(s) 2.58 0.05 -0.46; N(s) -1.09 -1.43 0.17"}, "run_times": ["a search for a fragment's poses with the learned potential PET-MAD (102 atoms): 731 s on 16 vCPUs (AMD EPYC).", "relaxations with a learned potential, and not DFT (102 atoms): 24 s on one shared H100.", "rev-vdW-DF2 relaxation of a slab, 6 runs (96 to 102 atoms): 72 to 542 s each on 16 vCPUs (AMD EPYC, Intel Xeon).", "rev-vdW-DF2 single point on a slab, with a search for lower electronic states, 3 runs (96 to 102 atoms): 51 to 1,880 s each on 16 vCPUs (Intel Xeon).", "r²SCAN+rVV10 single point on a slab, with a search for lower electronic states, 2 runs (96 to 102 atoms): 379 to 514 s each on 16 vCPUs (AMD EPYC, Intel Xeon).", "optB88-vdW single point on a slab, with a search for lower electronic states, 2 runs (96 to 102 atoms): 78 to 393 s each on 16 vCPUs (AMD EPYC, Intel Xeon).", "RPBE single point on a slab, with a search for lower electronic states, 2 runs (96 to 102 atoms): 116 to 153 s each on 16 vCPUs (AMD EPYC, Intel Xeon).", "rev-vdW-DF2 force constants of an adsorbate by finite differences in the DFT code (102 atoms): 2,048 s on 16 vCPUs (AMD EPYC)."]}